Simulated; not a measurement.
{"formula": "Mg4VO5", "space_group": "I4/m", "property": "magnetic ordering temperature, exchange couplings and magnons", "method": {"name": "r²SCAN linear response, with a classical Monte Carlo", "program": "The DFT code and UppASD 6.0.2"}, "notes": ["The spins are turned slightly, with all the electrons free to relax, and the energy is mapped on E = −Σ J e·e over pairs of unit vectors, so a positive J favours parallel spins.", "The magnons are from linear spin-wave theory without anisotropy.", "The response leaves out the U with which the crystal was relaxed.", "The Curie–Weiss temperature is much rougher than an ordering temperature, and can have the wrong sign where couplings compete.", "A coupling's neighbours are the number of such pairs that an atom of its first site has, on average.", "With the same couplings, quantum spins S would have mean-field and Curie–Weiss temperatures (S + 1)/S times as large as these classical ones.", "The remaining notes are on the crystal's structure and ground state.", "In our tests on oxides, the gap in r²SCAN with a U missed measured ones by 0.5 eV on average, and was about as often too wide as too narrow.", "r²SCAN+U can choose the wrong magnetic order, or give one to a crystal that really has none."], "caution": "Some of these results are doubtful; see the notes after them.", "values": {"neel_temperature_K": null, "mean_field_temperature_K": 182, "curie_weiss_temperature_K": -199, "model_keeps_the_order": true, "magnon_bandwidth_meV": 33, "fastest_magnon_speed_km_per_s": 21, "slowest_magnon_speed_km_per_s": 1.4, "mean_spins_with_what_they_induce_μB": {"V": 2.96}, "chief_couplings": [{"pair": "V–V", "distance_Å": 4.24, "neighbours": 2, "spins": "opposed", "J_meV": -23.3}, {"pair": "V–V", "distance_Å": 5.18, "neighbours": 8, "spins": "half opposed", "J_meV": -0.6}, {"pair": "V–V", "distance_Å": 8.47, "neighbours": 2, "spins": "parallel", "J_meV": 0.18}]}, "structure": {"cell": {"a": 6.692, "c": 4.237}, "sites": [["Mg", "8h", 0.1995, 0.3988, 0], ["V", "2a", 0, 0, 0], ["O", "2b", 0, 0, 0.5], ["O", "8h", 0.1035, 0.6944, 0]], "relaxed_in": "r²SCAN+U (U = 1 eV on V)", "starting_structure": "a calculated one from the Alexandria database"}, "ground_state": {"method": "r²SCAN+U", "program": "dft", "energy_above_hull_meV_per_atom": 12, "magnetic_order": "antiferromagnetic"}, "notes_on_the_results": {"notes": ["In this calculation it is an insulator.", "All of one atom's couplings add up to: V +47.0 meV. In such a sum each counts as positive where it favours this order. The model fades them out between 7 and 14 Å, and each sum is of the faded ones, though the chief couplings are given whole. In the model, parallel spins lie 49 meV per spin above this order, with the structure held.", "In the model this order is stable against every small turn, so no spiral, canting or other order lies lower.", "In a classical Monte Carlo (UppASD) it orders at 15 K, against 182 K in mean field. Its couplings of over a twentieth of the strongest join the spins only into chains. The Monte Carlo's figure then rests on what little holds the order together, and on the shape of the sample that was simulated, so it isn't given as a value. Whether and where the real crystal orders would also depend on quantum fluctuations and on the anisotropy, which is left out.", "The response is on a k-mesh of 45 points, with a smearing of 0.05 eV.", "The remaining notes are on the crystal's structure and ground state.", "The lowest calculated mixture of competing phases rests on the fitted energy of V, with which that metal's compounds are usually off by 0.1 eV for each of its atoms, and seldom by over 0.3. Alloys and other metal-rich compounds of V are left out in r²SCAN+U, and one of them might lower the mixture."]}, "run_times": {"this_property": ["r²SCAN single point (40 atoms, 45 k-points, spin-polarised, light settings): 6 s on 16 vCPUs (AMD EPYC).", "r²SCAN single point with exchange couplings (40 atoms, 45 k-points, spin-polarised): 75 s on 16 vCPUs (Intel Xeon).", "UppASD, classical Heisenberg Monte Carlo temperature scan with the model's ground state and spin waves (4 spins and 212 couplings per cell, supercells of some thousands of spins): 2.5 min on 2 vCPUs (AMD EPYC).", "Together these used 27 vCPU-minutes."]}}